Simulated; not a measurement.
{"formula": "Sr2YTaO6", "space_group": "P2_1/c", "property": "shifts of the vibrations at Γ with pressure", "method": {"name": "harmonic modes at Γ, from force constants by perturbation theory in r²SCAN, in cells with 2% less and more volume, with the shape and atoms relaxed", "program": "The DFT code, with our own scripts for the modes and their slopes", "known_error": "In our tests on 14 insulators without moments, half of 62 measured slopes, all under 10 cm⁻¹ per GPa, were met within 0.4, and nine in ten within 1.1."}, "notes": ["A Grüneisen parameter is −d ln ν/d ln V, and a slope is that times the frequency over the bulk modulus, both at zero pressure and 0 K.", "In our tests, two codes' Grüneisen parameters differed by up to 0.15 for lines above 170 cm⁻¹, and mostly by up to 0.4 for those from 90 to 150, and none under 90 was compared. For a line near 90 cm⁻¹ that pressure softens fast, they were −5.9 and −4.4.", "Polar modes are taken at their transverse frequencies.", "The cell's angles change too, so the axes' changes needn't add up to the volume's.", "The values leave out spin–orbit coupling.", "The remaining notes are on the crystal's structure and ground state.", "In a wide-gap oxide of Ti, V, Nb, Ta, Mo or W, the gap in r²SCAN is typically 0 to 15% below the measured edge of absorption, by our tests."], "values": {"highest_mode_slope_cm-1_per_GPa": 5.5, "highest_mode_gruneisen_parameter": 1.02, "least_gruneisen_parameter_of_modes_from_50_cm-1": 0.45, "modes": [{"frequency_cm-1": 87, "symmetry": "Au", "allowed_in": "infrared", "gruneisen_parameter": 0.8, "slope_cm-1_per_GPa": 0.5, "kinetic_energy_and_motion": "Ta 41%, Sr 37%, O 15%"}, {"frequency_cm-1": 94, "symmetry": "Bu", "allowed_in": "infrared", "gruneisen_parameter": 1.6, "slope_cm-1_per_GPa": 1.0, "kinetic_energy_and_motion": "Sr 65%, Ta 29%"}, {"frequency_cm-1": 100, "symmetry": "Au", "allowed_in": "infrared", "gruneisen_parameter": 1.9, "slope_cm-1_per_GPa": 1.3, "kinetic_energy_and_motion": "Sr 75%"}, {"frequency_cm-1": 100, "symmetry": "Bu", "allowed_in": "infrared", "gruneisen_parameter": 2.4, "slope_cm-1_per_GPa": 1.6, "kinetic_energy_and_motion": "Ta 28%, O 27%, Y 25%"}, {"frequency_cm-1": 104, "symmetry": "Ag", "allowed_in": "Raman", "gruneisen_parameter": 2.6, "slope_cm-1_per_GPa": 1.8, "kinetic_energy_and_motion": "Sr 60%, O 40%"}, {"frequency_cm-1": 110, "symmetry": "Ag", "allowed_in": "Raman", "gruneisen_parameter": 2.6, "slope_cm-1_per_GPa": 1.9, "kinetic_energy_and_motion": "Sr 79%, O 21%"}, {"frequency_cm-1": 117, "symmetry": "Au", "allowed_in": "infrared", "gruneisen_parameter": 1.6, "slope_cm-1_per_GPa": 1.2, "kinetic_energy_and_motion": "Ta 39%, Sr 37%, Y 17%"}, {"frequency_cm-1": 118, "symmetry": "Bg", "allowed_in": "Raman", "gruneisen_parameter": 2.0, "slope_cm-1_per_GPa": 1.6, "kinetic_energy_and_motion": "Sr 93%"}, {"frequency_cm-1": 122, "symmetry": "Au", "allowed_in": "infrared", "gruneisen_parameter": 1.2, "slope_cm-1_per_GPa": 1.0, "kinetic_energy_and_motion": "Ta 47%, Y 24%, Sr 22%"}, {"frequency_cm-1": 126, "symmetry": "Bu", "allowed_in": "infrared", "gruneisen_parameter": 2.7, "slope_cm-1_per_GPa": 2.3, "kinetic_energy_and_motion": "Sr 51%, Ta 22%"}, {"frequency_cm-1": 126, "symmetry": "Ag", "allowed_in": "Raman", "gruneisen_parameter": 2.9, "slope_cm-1_per_GPa": 2.4, "kinetic_energy_and_motion": "Sr 93%"}, {"frequency_cm-1": 141, "symmetry": "Bg", "allowed_in": "Raman", "gruneisen_parameter": 2.6, "slope_cm-1_per_GPa": 2.5, "kinetic_energy_and_motion": "Sr 95%"}, {"frequency_cm-1": 142, "symmetry": "Au", "allowed_in": "infrared", "gruneisen_parameter": 3.0, "slope_cm-1_per_GPa": 2.9, "kinetic_energy_and_motion": "Sr 63%, Ta 17%"}, {"frequency_cm-1": 144, "symmetry": "Bu", "allowed_in": "infrared", "gruneisen_parameter": 2.5, "slope_cm-1_per_GPa": 2.4, "kinetic_energy_and_motion": "Sr 57%, O 20%, Ta 18%"}, {"frequency_cm-1": 152, "symmetry": "Bg", "allowed_in": "Raman", "gruneisen_parameter": 2.1, "slope_cm-1_per_GPa": 2.1, "kinetic_energy_and_motion": "O 92%; turns TaO₆ groups"}, {"frequency_cm-1": 154, "symmetry": "Bg", "allowed_in": "Raman", "gruneisen_parameter": 1.4, "slope_cm-1_per_GPa": 1.4, "kinetic_energy_and_motion": "Sr 85%"}, {"frequency_cm-1": 161, "symmetry": "Bg", "allowed_in": "Raman", "gruneisen_parameter": 1.9, "slope_cm-1_per_GPa": 2.1, "kinetic_energy_and_motion": "O 94%; turns TaO₆ groups"}, {"frequency_cm-1": 178, "symmetry": "Ag", "allowed_in": "Raman", "gruneisen_parameter": 2.34, "slope_cm-1_per_GPa": 2.8, "kinetic_energy_and_motion": "Sr 58%, O 42%"}, {"frequency_cm-1": 183, "symmetry": "Au", "allowed_in": "infrared", "gruneisen_parameter": 1.48, "slope_cm-1_per_GPa": 1.8, "kinetic_energy_and_motion": "Y 55%, O 30%"}, {"frequency_cm-1": 201, "symmetry": "Au", "allowed_in": "infrared", "gruneisen_parameter": 0.62, "slope_cm-1_per_GPa": 0.8, "kinetic_energy_and_motion": "O 77%, Y 18%; bends TaO₆ groups"}, {"frequency_cm-1": 202, "symmetry": "Bu", "allowed_in": "infrared", "gruneisen_parameter": 1.72, "slope_cm-1_per_GPa": 2.3, "kinetic_energy_and_motion": "Y 42%, O 41%"}, {"frequency_cm-1": 206, "symmetry": "Bu", "allowed_in": "infrared", "gruneisen_parameter": 1.13, "slope_cm-1_per_GPa": 1.6, "kinetic_energy_and_motion": "Y 49%, O 37%"}, {"frequency_cm-1": 210, "symmetry": "Bu", "allowed_in": "infrared", "gruneisen_parameter": 1.7, "slope_cm-1_per_GPa": 2.4, "kinetic_energy_and_motion": "Y 45%, O 39%"}, {"frequency_cm-1": 216, "symmetry": "Au", "allowed_in": "infrared", "gruneisen_parameter": 1.05, "slope_cm-1_per_GPa": 1.5, "kinetic_energy_and_motion": "O 60%, Y 38%"}, {"frequency_cm-1": 226, "symmetry": "Ag", "allowed_in": "Raman", "gruneisen_parameter": 0.9, "slope_cm-1_per_GPa": 1.4, "kinetic_energy_and_motion": "O 95%; turns TaO₆ groups"}, {"frequency_cm-1": 232, "symmetry": "Au", "allowed_in": "infrared", "gruneisen_parameter": 0.96, "slope_cm-1_per_GPa": 1.5, "kinetic_energy_and_motion": "O 55%, Y 29%; bends TaO₆ groups"}, {"frequency_cm-1": 235, "symmetry": "Bu", "allowed_in": "infrared", "gruneisen_parameter": 0.88, "slope_cm-1_per_GPa": 1.4, "kinetic_energy_and_motion": "O 56%, Ta 25%; bends TaO₆ groups"}, {"frequency_cm-1": 243, "symmetry": "Au", "allowed_in": "infrared", "gruneisen_parameter": 1.88, "slope_cm-1_per_GPa": 3.0, "kinetic_energy_and_motion": "O 47%, Y 25%, Sr 16%"}, {"frequency_cm-1": 248, "symmetry": "Bu", "allowed_in": "infrared", "gruneisen_parameter": 0.45, "slope_cm-1_per_GPa": 0.8, "kinetic_energy_and_motion": "O 58%, Ta 22%, Y 17%; bends TaO₆ groups"}, {"frequency_cm-1": 263, "symmetry": "Au", "allowed_in": "infrared", "gruneisen_parameter": 1.42, "slope_cm-1_per_GPa": 2.5, "kinetic_energy_and_motion": "O 55%, Ta 28%; bends TaO₆ groups"}, {"frequency_cm-1": 268, "symmetry": "Ag", "allowed_in": "Raman", "gruneisen_parameter": 2.39, "slope_cm-1_per_GPa": 4.3, "kinetic_energy_and_motion": "O 97%; turns TaO₆ groups"}, {"frequency_cm-1": 276, "symmetry": "Bg", "allowed_in": "Raman", "gruneisen_parameter": 2.06, "slope_cm-1_per_GPa": 3.8, "kinetic_energy_and_motion": "O 92%; turns TaO₆ groups"}, {"frequency_cm-1": 292, "symmetry": "Au", "allowed_in": "infrared", "gruneisen_parameter": 2.04, "slope_cm-1_per_GPa": 4.0, "kinetic_energy_and_motion": "O 64%, Y 19%; bends TaO₆ groups"}, {"frequency_cm-1": 298, "symmetry": "Bu", "allowed_in": "infrared", "gruneisen_parameter": 1.82, "slope_cm-1_per_GPa": 3.6, "kinetic_energy_and_motion": "O 55%, Y 24%, Ta 20%"}, {"frequency_cm-1": 305, "symmetry": "Bu", "allowed_in": "infrared", "gruneisen_parameter": 1.78, "slope_cm-1_per_GPa": 3.6, "kinetic_energy_and_motion": "O 63%, Y 17%, Ta 17%; bends TaO₆ groups"}, {"frequency_cm-1": 319, "symmetry": "Bu", "allowed_in": "infrared", "gruneisen_parameter": 1.77, "slope_cm-1_per_GPa": 3.8, "kinetic_energy_and_motion": "O 80%; bends TaO₆ groups"}, {"frequency_cm-1": 348, "symmetry": "Ag", "allowed_in": "Raman", "gruneisen_parameter": 0.59, "slope_cm-1_per_GPa": 1.4, "kinetic_energy_and_motion": "O 99%; bends TaO₆ groups"}, {"frequency_cm-1": 351, "symmetry": "Bu", "allowed_in": "infrared", "gruneisen_parameter": 0.58, "slope_cm-1_per_GPa": 1.4, "kinetic_energy_and_motion": "O 74%; bends TaO₆ groups"}, {"frequency_cm-1": 365, "symmetry": "Au", "allowed_in": "infrared", "gruneisen_parameter": 0.89, "slope_cm-1_per_GPa": 2.2, "kinetic_energy_and_motion": "O 72%; bends TaO₆ groups"}, {"frequency_cm-1": 378, "symmetry": "Bg", "allowed_in": "Raman", "gruneisen_parameter": 1.0, "slope_cm-1_per_GPa": 2.5, "kinetic_energy_and_motion": "O 99%; bends TaO₆ groups"}, {"frequency_cm-1": 406, "symmetry": "Bg", "allowed_in": "Raman", "gruneisen_parameter": 0.67, "slope_cm-1_per_GPa": 1.8, "kinetic_energy_and_motion": "O 99%; bends TaO₆ groups"}, {"frequency_cm-1": 417, "symmetry": "Ag", "allowed_in": "Raman", "gruneisen_parameter": 0.89, "slope_cm-1_per_GPa": 2.5, "kinetic_energy_and_motion": "O 100%; bends TaO₆ groups"}, {"frequency_cm-1": 422, "symmetry": "Ag", "allowed_in": "Raman", "gruneisen_parameter": 0.88, "slope_cm-1_per_GPa": 2.5, "kinetic_energy_and_motion": "O 100%; bends TaO₆ groups"}, {"frequency_cm-1": 438, "symmetry": "Au", "allowed_in": "infrared", "gruneisen_parameter": 0.91, "slope_cm-1_per_GPa": 2.7, "kinetic_energy_and_motion": "O 82%; bends TaO₆ groups"}, {"frequency_cm-1": 449, "symmetry": "Bg", "allowed_in": "Raman", "gruneisen_parameter": 0.95, "slope_cm-1_per_GPa": 2.9, "kinetic_energy_and_motion": "O 100%; bends TaO₆ groups"}, {"frequency_cm-1": 502, "symmetry": "Bu", "allowed_in": "infrared", "gruneisen_parameter": 1.71, "slope_cm-1_per_GPa": 5.7, "kinetic_energy_and_motion": "O 98%; stretches Ta–O antisymmetrically"}, {"frequency_cm-1": 509, "symmetry": "Au", "allowed_in": "infrared", "gruneisen_parameter": 1.86, "slope_cm-1_per_GPa": 6.3, "kinetic_energy_and_motion": "O 97%; stretches Ta–O antisymmetrically"}, {"frequency_cm-1": 511, "symmetry": "Au", "allowed_in": "infrared", "gruneisen_parameter": 1.58, "slope_cm-1_per_GPa": 5.4, "kinetic_energy_and_motion": "O 98%; stretches Ta–O antisymmetrically"}, {"frequency_cm-1": 521, "symmetry": "Bu", "allowed_in": "infrared", "gruneisen_parameter": 1.68, "slope_cm-1_per_GPa": 5.8, "kinetic_energy_and_motion": "O 99%; stretches Ta–O antisymmetrically"}, {"frequency_cm-1": 525, "symmetry": "Au", "allowed_in": "infrared", "gruneisen_parameter": 1.61, "slope_cm-1_per_GPa": 5.7, "kinetic_energy_and_motion": "O 97%; stretches Ta–O antisymmetrically"}, {"frequency_cm-1": 530, "symmetry": "Bu", "allowed_in": "infrared", "gruneisen_parameter": 1.56, "slope_cm-1_per_GPa": 5.5, "kinetic_energy_and_motion": "O 99%; stretches Ta–O antisymmetrically"}, {"frequency_cm-1": 567, "symmetry": "Ag", "allowed_in": "Raman", "gruneisen_parameter": 1.78, "slope_cm-1_per_GPa": 6.7, "kinetic_energy_and_motion": "O 100%; stretches Ta–O antisymmetrically"}, {"frequency_cm-1": 570, "symmetry": "Bg", "allowed_in": "Raman", "gruneisen_parameter": 1.72, "slope_cm-1_per_GPa": 6.5, "kinetic_energy_and_motion": "O 100%; stretches Ta–O antisymmetrically"}, {"frequency_cm-1": 575, "symmetry": "Ag", "allowed_in": "Raman", "gruneisen_parameter": 1.72, "slope_cm-1_per_GPa": 6.6, "kinetic_energy_and_motion": "O 100%; stretches Ta–O antisymmetrically"}, {"frequency_cm-1": 707, "symmetry": "Bg", "allowed_in": "Raman", "gruneisen_parameter": 1.23, "slope_cm-1_per_GPa": 5.8, "kinetic_energy_and_motion": "O 99%; stretches Ta–O antisymmetrically"}, {"frequency_cm-1": 787, "symmetry": "Bg", "allowed_in": "Raman", "gruneisen_parameter": 1.03, "slope_cm-1_per_GPa": 5.4, "kinetic_energy_and_motion": "O 100%; stretches Ta–O symmetrically"}, {"frequency_cm-1": 800, "symmetry": "Ag", "allowed_in": "Raman", "gruneisen_parameter": 1.02, "slope_cm-1_per_GPa": 5.5, "kinetic_energy_and_motion": "O 100%; stretches Ta–O symmetrically"}], "bulk_modulus_GPa": 150, "percent_change_of_axes_for_1_percent_of_volume": {"a": 0.32, "b": 0.33, "c": 0.33}}, "structure": {"cell": {"a": 5.808, "b": 5.883, "c": 10.069, "beta": 125.03}, "sites": [["Sr", "4e", 0.258, 0.0362, 0.7497], ["Y", "2a", 0, 0, 0], ["Ta", "2d", 0.5, 0, 0.5], ["O", "4e", 0.1848, 0.0237, 0.2655], ["O", "4e", 0.2678, 0.6973, 0.041], ["O", "4e", 0.3502, 0.226, 0.0447]], "relaxed_in": "r²SCAN", "starting_structure": "a measured one from the Crystallography Open Database"}, "ground_state": {"method": "r²SCAN", "program": "dft", "energy_above_hull_meV_per_atom": 0, "magnetic_order": "none"}, "notes_on_the_results": {"notes": ["A separate calculation of its harmonic spectrum, by frozen waves, found no imaginary mode at its own wavevectors."]}, "run_times": {"this_property": ["r²SCAN relaxation in a fixed cell, 7 runs (20 atoms, 150 k-points): from 11 s (1 step) to 23 s (4 steps) on 16 vCPUs (AMD EPYC), summing to 2.2 min.", "r²SCAN DFPT Γ-point phonons with their ground state, 3 runs (20 atoms, 36 k-points): 31 to 35 s each on 16 vCPUs (AMD EPYC), summing to 98 s.", "Together these used 61 vCPU-minutes."]}}